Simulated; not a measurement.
{"material": "amorphous P₁₃Te₇₆Se₁₁", "family": "selector and phase-change alloys", "design": {"base": "Te", "second": "Se", "second_percent": 11, "third": "P", "third_percent": 13, "fourth": null, "fourth_percent": 0}, "nominal_atomic_percent": {"P": 13.0, "Se": 11.0, "Te": 76.0}, "method": "One cell of this glass, which learned potentials quenched from the melt and DFT then relaxed. One cell's values scatter about the glass's. The melts were cooled under a load, which was chosen to bring six trial glasses near their measured densities. So fast a quench leaves more disorder than a real glass has, and the composition may really crystallise or unmix. VASP then calculated the cells in r²SCAN+rVV10 at one k-point, without spin. A cell counts as relaxed if no force is over 0.15 eV/Å. A learned potential proposes how the ions follow a strain or a field, and directions in which it slides are pinned. That can leave one cell's modulus a fifth too high. The moduli are Voigt's averages, an upper bound. Neighbours are counted within 0.4 Å of the sum of their covalent radii but not across four-membered rings, and their means are over the atoms. The mean bond length averages each kind of bond's median. The formation energy is from the elements' crystals and molecules, whose runs had their own cutoff and k-meshes, with no correction. The electrons' responses are plain r²SCAN's. The spectrum is of independent electrons on a finer mesh, with the empty bands raised by HSE06's shift. Tauc's line is fitted where α is 100,000 to 400,000 per cm. The index is at 1550 nm, from that spectrum alone. The index leaves out the defects' absorption, below the Tauc gap or under 0.25 eV in r²SCAN. A nearly gapless cell's index can be a fifth from the others'.", "check_against_measurements": {"summary": "Against measurements on chalcogenide films and glasses, this method's mean error, and its root-mean-square error in a change, were: density 3% low and 4% (32 cases, and 1 with no value); Young's modulus 14% low and 20% (32 cases); index 7% high and 11% (18 cases); dielectric constant κ 4% high and 24% (8 cases, and 2 with no value); Tauc gap 22% low and 29% (27 cases). Over amorphous materials of all sorts, they were 1% high and 2% for 50 bond lengths, and 1% high and 13% for 53 coordination numbers. Between like materials the Tauc gap did no better than predicting no change. There were too few cases to judge dielectric constant κ. No formation energy or thermal conductivity was compared.", "properties": {"density": {"bar": "met", "least_change_taken_as_resolved": "10%"}, "Young's modulus": {"bar": "missed, with an error in a change of 20%, against a bar of 13% and 44% for predicting no change", "least_change_taken_as_resolved": "22%"}, "refractive index": {"bar": "missed, with an error in a change of 11%, against a bar of 3.5% and 22% for predicting no change", "least_change_taken_as_resolved": "13%"}, "mean bond length": {"bar": "missed, with an error in a change of 2.7% among films, against a bar of 2% and 22% for predicting no change", "least_change_taken_as_resolved": "4%"}, "mean coordination number": {"bar": "missed, with an error in a change of 13% (15% among films), against a bar of 10% and 69% for predicting no change", "least_change_taken_as_resolved": "17%"}}, "failed": {"Tauc gap, between like materials": "an error in a change of 29%, against a bar of 9% and 24% for predicting no change"}}, "atoms_in_the_cell": {"P": 14, "Se": 11, "Te": 78}, "density_g_per_cm3": 5.335, "youngs_modulus_gpa": 19.474, "mean_coordination": 2.33, "mean_bond_length_angstrom": 2.692, "formation_energy_ev_per_atom": 0.128, "refractive_index": 4.631, "tauc_gap_ev": 0.586, "bulk_modulus_gpa": 15.377, "shear_modulus_gpa": 7.554, "hse06_gap_between_levels_at_gamma_ev": 0.375, "failures": ["It gave no response to a field. Its gap in r²SCAN is under 0.25 eV, which is too narrow for a finite field."], "structure_from_the_learned_potential": {"cubic_cell_side_angstrom": 15.036, "positions_angstrom": {"P": [[0.954, 13.385, 9.833], [11.042, 13.816, 4.6], [4.417, 6.521, 8.844], [6.179, 3.276, 9.749], [5.88, 6.72, 10.489], [4.403, 3.638, 11.107], [3.202, 4.878, 9.753], [0.502, 13.4, 7.636], [5.729, 5.623, 7.289], [4.976, 5.515, 12.158], [9.366, 4.48, 5.599], [5.125, 3.556, 7.774], [7.378, 5.16, 10.032], [12.385, 12.029, 4.575]], "Se": [[5.679, 1.996, 6.353], [14.452, 2.109, 6.741], [7.67, 5.321, 4.406], [1.845, 14.965, 6.649], [11.164, 4.428, 4.333], [0.546, 3.369, 12.231], [2.738, 11.97, 9.988], [9.725, 5.995, 7.282], [14.468, 12.894, 4.579], [13.488, 2.025, 3.417], [1.708, 0.476, 10.17]], "Te": [[7.009, 0.642, 12.771], [7.493, 8.72, 13.218], [2.372, 3.441, 7.924], [14.542, 3.734, 8.682], [5.274, 0.125, 8.945], [6.537, 10.426, 10.447], [10.542, 9.963, 7.255], [13.395, 10.399, 14.187], [11.978, 1.385, 10.494], [7.406, 4.866, 12.564], [9.778, 1.634, 14.339], [7.763, 7.175, 0.529], [1.837, 6.515, 6.429], [8.154, 12.362, 0.254], [2.517, 8.654, 9.774], [10.265, 3.458, 1.491], [6.435, 8.384, 2.579], [0.099, 12.649, 13.843], [5.328, 0.591, 0.252], [8.816, 8.43, 5.537], [12.401, 6.714, 10.348], [14.169, 5.849, 3.926], [7.664, 13.483, 7.375], [10.553, 14.222, 2.155], [14.212, 10.373, 8.957], [13.072, 3.526, 1.338], [6.234, 11.549, 2.978], [6.05, 10.908, 14.036], [13.824, 9.29, 6.395], [4.484, 9.651, 6.815], [2.72, 9.891, 13.754], [13.282, 4.611, 12.704], [12.187, 7.514, 0.188], [4.63, 12.256, 8.144], [6.548, 3.507, 0.785], [12.216, 12.262, 9.014], [13.821, 6.334, 7.635], [1.504, 9.18, 5.568], [3.599, 12.007, 2.355], [6.121, 3.108, 3.623], [14.705, 6.552, 14.378], [0.761, 2.001, 14.42], [10.055, 2.918, 11.858], [9.722, 12.976, 13.083], [9.089, 12.298, 5.108], [2.159, 3.229, 4.064], [5.216, 14.01, 11.485], [4.368, 0.734, 3.114], [10.258, 8.493, 9.566], [10.812, 4.016, 8.683], [3.349, 13.067, 5.779], [3.821, 6.834, 14.678], [13.371, 14.693, 7.839], [4.383, 6.202, 5.247], [6.646, 14.323, 4.087], [0.791, 9.473, 11.822], [10.621, 7.683, 3.561], [1.193, 5.005, 2.24], [13.421, 14.226, 12.356], [3.724, 13.251, 14.897], [0.72, 1.013, 2.883], [10.03, 9.868, 1.949], [0.825, 9.035, 0.965], [10.055, 0.024, 8.99], [3.908, 4.068, 0.159], [10.806, 6.573, 12.943], [1.613, 6.295, 11.058], [12.489, 11.374, 2.087], [8.629, 1.068, 2.932], [6.906, 8.995, 8.1], [0.005, 13.088, 1.97], [8.423, 12.551, 9.958], [13.819, 8.452, 2.975], [2.75, 0.291, 12.474], [3.563, 8.076, 2.097], [11.178, 10.679, 12.516], [9.228, 2.283, 7.139], [13.12, 1.122, 14.392]]}}, "structure_relaxed_by_dft": {"cubic_cell_side_angstrom": 15.188, "positions_angstrom": {"P": [[0.924, 13.453, 9.72], [11.149, 13.966, 4.683], [4.603, 6.637, 9.098], [6.231, 3.3, 9.999], [6.057, 6.749, 10.779], [4.444, 3.73, 11.316], [3.327, 5.0, 9.91], [0.471, 13.565, 7.545], [5.867, 5.633, 7.564], [5.103, 5.545, 12.395], [9.483, 4.484, 5.68], [5.15, 3.576, 8.013], [7.497, 5.143, 10.266], [12.345, 12.088, 4.583]], "Se": [[5.721, 2.013, 6.572], [14.776, 2.274, 6.906], [7.669, 5.306, 4.598], [1.918, 15.087, 6.621], [11.247, 4.584, 4.401], [0.634, 3.373, 12.369], [2.684, 12.018, 9.908], [9.783, 5.938, 7.431], [14.53, 12.629, 4.498], [13.401, 2.231, 3.518], [1.697, 0.385, 10.083]], "Te": [[6.904, 0.581, 12.923], [8.067, 8.798, 13.658], [2.43, 3.455, 8.146], [14.728, 3.911, 8.855], [5.247, 0.184, 8.965], [6.515, 10.482, 10.304], [10.675, 10.006, 7.271], [13.499, 10.347, 14.449], [12.196, 1.338, 10.499], [7.483, 4.768, 12.809], [9.751, 1.645, 14.349], [7.553, 7.037, 0.599], [1.821, 6.481, 6.596], [8.436, 12.569, 0.3], [2.324, 8.724, 9.937], [10.241, 3.532, 1.225], [6.523, 8.563, 2.611], [15.129, 12.723, 14.15], [5.433, 0.521, 0.316], [8.999, 8.453, 5.526], [12.525, 6.866, 10.339], [14.283, 5.871, 3.821], [7.616, 13.815, 7.639], [10.631, 14.461, 2.268], [14.223, 10.616, 8.982], [13.011, 3.484, 1.278], [6.345, 11.829, 3.024], [6.505, 11.018, 14.145], [13.931, 9.36, 6.503], [4.402, 9.695, 6.792], [2.862, 10.089, 13.969], [13.534, 4.736, 12.757], [12.341, 7.529, 0.151], [4.616, 12.281, 8.062], [6.474, 3.545, 0.906], [12.238, 12.572, 8.796], [14.031, 6.437, 7.615], [1.392, 9.036, 5.488], [3.768, 12.265, 2.275], [6.124, 3.132, 3.765], [14.911, 6.608, 14.522], [0.732, 2.025, 14.586], [10.188, 2.859, 11.832], [10.325, 13.228, 13.538], [9.128, 12.566, 5.287], [2.031, 3.296, 4.118], [5.175, 14.118, 11.525], [4.419, 0.672, 3.207], [10.342, 8.625, 9.633], [10.987, 4.017, 8.774], [3.408, 13.22, 5.686], [3.904, 7.088, 14.825], [13.598, 15.025, 7.796], [4.548, 6.34, 5.565], [6.744, 14.535, 4.265], [0.931, 9.944, 12.016], [10.672, 7.567, 3.501], [1.376, 5.241, 2.325], [13.591, 14.289, 12.451], [3.907, 13.289, 14.887], [0.479, 1.151, 2.962], [10.131, 9.766, 1.789], [0.836, 9.126, 1.028], [10.173, 15.161, 9.101], [3.911, 4.302, 0.287], [11.042, 6.647, 12.892], [1.635, 6.276, 11.193], [12.397, 11.389, 2.08], [8.679, 1.127, 3.022], [6.848, 8.924, 8.046], [15.048, 13.457, 2.043], [8.427, 12.555, 10.008], [13.84, 8.432, 2.837], [2.636, 0.119, 12.409], [3.672, 8.237, 2.144], [11.402, 10.873, 12.617], [9.511, 2.243, 7.101], [13.296, 1.127, 14.483]]}}, "run_times": ["melt and quench on a learned NEP in LAMMPS, and an anneal on PET-MAD-S 1.6, 6 runs (97 to 103 atoms): 612 to 913 s each on 4 vCPUs (Intel Xeon).", "r²SCAN+rVV10 relaxation in VASP, 6 runs (97 to 103 atoms): 1,241 to 5,869 s each on 16 vCPUs (AMD EPYC, Intel Xeon).", "a step, with no result, 4 runs: 120 to 146 s each on 16 vCPUs (AMD EPYC).", "r²SCAN+rVV10 elastic constants in VASP, 6 runs (97 to 103 atoms): 1,254 to 2,694 s each on 16 vCPUs (AMD EPYC, Intel Xeon).", "HSE06 levels in VASP, 4 runs (97 to 103 atoms): 192 to 396 s each on 16 vCPUs (AMD EPYC, Intel Xeon).", "r²SCAN optical spectrum in VASP, 4 runs (97 to 103 atoms): 498 to 1,045 s each on 16 vCPUs (AMD EPYC, Intel Xeon)."]}